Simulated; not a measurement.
{"material": "Y2Ni12As7", "space_group": "P-6 (174)", "method": "Plane-wave PAW DFT in our DFT code, on a perfect, fully ordered crystal, which may really be disordered, or stable only at another pressure or temperature. The main method, r²SCAN, relaxed it at 0 K within its space group, and searched its primitive cell for a lower electronic or magnetic state. Its Fermi surface is in r²SCAN, PBEsol, LAK (the meta-GGA of Lebeda, Aschebrock and Kümmel), HSE06 and r²SCAN with spin–orbit coupling, all from that structure and any moments, with no further search. Spin–orbit coupling is left out unless it's named. The interpolated bands were cut into sheets at a row of energies, for a thermal mean at 295 K, and Chambers's formula was summed over the electrons' semiclassical orbits on them, without magnetic breakdown. Except in any section on phonons, the scattering isn't calculated. Every state is assumed to have either the same mean free path λ or the same relaxation time, whose size then cancels from the weak-field Hall coefficient. In r²SCAN with spin–orbit coupling the sheets are the program's coarser ones, since the run with the usual ones failed. The Hall tensors for assumed scattering in r²SCAN with spin–orbit coupling, at 295 K, and any bands' parts of them, come instead from further runs, in which our own code summed the weak-field limit of Chambers's formula over the sheets' triangles, with no orbits. Those sheets were cut at the usual accuracy, though in r²SCAN with spin–orbit coupling without the program's optional refinement.", "definitions": "The Hall tensor R is that of E = (R B) × J, and is negative for electrons. Its mean is a third of its trace. The Hall density is 1/|eR|, from that mean, and counts the carriers only for a single round pocket. ρλ is the resistivity times an equal path, and its mean is that of the mean conductivity. The Hall mobility is the size of the mean R over the mean resistivity, so in an anisotropic metal it mixes directions. It's left out where the anisotropy is extreme, or puts it above the mobility for every choice of axes. The ballistic conductance is per area of the named plane. x lies along a, y in the plane of a and b, and z at right angles to both.", "tests": "Our tests, as shares of a Hall tensor's largest component (or of 0.5e-10 m³/C, if that is more), for assumed scattering: in the main method, finer meshes and sheets moved about 4,000 metals' tensors at 0 K by a median 0.3%, about one in 100 by over 10%, and the worst by 56%. Our own sum over the triangles stands in for the orbits where the usual sheets failed, where ρλ differs over tenfold between directions, or where the tensors at 0 and 295 K lie very far apart. In PBEsol, VASP with BoltzTraP2 repeated 131 cells of up to 8 atoms within a median 2.5% for equal paths and 5% for equal times, though a tenth were over about 20% off, and the worst 73%. The finer settings moved the mean transverse magnetoresistance at 100 T nm by a median 0.3% of itself and up to 20%, where it's over 0.001%. HSE06's k-mesh is twice as coarse as the others', and neither it nor the phonons' meshes were tested.", "lab_check": "Our Hall coefficients missed their lab check, which was fixed beforehand for equal paths. In 15 nonmagnetic compounds at room temperature, two of them silicides and none an aluminide, the main method's differed from the measured ones by a median 59%, with one sign wrong, and 5 of 14 elements' signs were wrong too. For equal times the compounds' differed by 57%, with no sign wrong. With the phonons' own scattering they differed by 39%, with no sign wrong, in the 14 that gave a value. Most of the measurements are of films or were read off figures, and three doubtful ones were left out. Other studies of three of our worst misses, which we looked for only afterwards, differ from those used by up to tenfold and lie nearer to ours, so these figures may overstate our errors up to twofold.", "series": ["Crystals in P-6 with 1+3+3 As, 3+3+3+3 Ni and 1+1 X in the primitive cell: Hall coefficients"], "doubts": ["Some of these results are doubtful; see the notes after them."], "with_the_phonons'_scattering": "Its phonons weren't calculated, so its stability is unchecked too.", "Hall_coefficient_at_295_K_for_assumed_scattering_1e-10_m3_C": {"r²SCAN": {"equal_mean_free_paths": {"field along a": 5.76, "field along c": 10.8, "mean": 7.43}, "equal_relaxation_times": {"field along a": 3.57, "field along c": 4.5, "mean": 3.88}}, "PBEsol": {"equal_mean_free_paths": {"field along a": 5.76, "field along c": 14.4, "mean": 8.65}, "equal_relaxation_times": {"field along a": 3.79, "field along c": 9.28, "mean": 5.62}}, "LAK": {"equal_mean_free_paths": {"field along a": 5.85, "field along c": 12.1, "mean": 7.92}, "equal_relaxation_times": {"field along a": 3.64, "field along c": 6.1, "mean": 4.46}}, "HSE06": {"equal_mean_free_paths": {"field along a": 6.34, "field along c": 7.29, "mean": 6.66}, "equal_relaxation_times": {"field along a": 2.82, "field along c": -4.43, "mean": 0.399}}, "r²SCAN with spin–orbit coupling": {"equal_mean_free_paths": {"field along a": 5.91, "field along c": 11.3, "mean": 7.69}, "equal_relaxation_times": {"field along a": 3.64, "field along c": 4.84, "mean": 4.04}}}, "its_mean_for_equal_paths": {"sign": "All 5 methods with a value have it positive, though they share that assumption.", "range_across_methods_1e-10_m3_C": 1.99, "as_percent_of_their_mean_size": 26.0}, "from_that_mean": {"r²SCAN": {"sign": "as of holes", "Hall_density_1e22_per_cm3": 0.84, "Hall_density_per_atom": 0.114, "Hall_mobility_for_each_nm_of_path_cm2_V_s": 2.73}, "PBEsol": {"sign": "as of holes", "Hall_density_1e22_per_cm3": 0.721, "Hall_density_per_atom": 0.0978, "Hall_mobility_for_each_nm_of_path_cm2_V_s": 3.11}, "LAK": {"sign": "as of holes", "Hall_density_1e22_per_cm3": 0.788, "Hall_density_per_atom": 0.107, "Hall_mobility_for_each_nm_of_path_cm2_V_s": 2.89}, "HSE06": {"sign": "as of holes", "Hall_density_1e22_per_cm3": 0.937, "Hall_density_per_atom": 0.127, "Hall_mobility_for_each_nm_of_path_cm2_V_s": 2.53}, "r²SCAN with spin–orbit coupling": {"sign": "as of holes", "Hall_density_1e22_per_cm3": 0.812, "Hall_density_per_atom": 0.11, "Hall_mobility_for_each_nm_of_path_cm2_V_s": 2.8}}, "by_band_in_r²SCAN_for_equal_paths": {"about": "The bands near the Fermi level, upwards in energy, but for those with next to no part. Two that a screw axis sticks together on a face of the zone count as one.", "bands": [{"percent_of_the_conductivity": 0.0, "part_of_the_mean_Hall_coefficient_1e-10_m3_C": 0.008}, {"percent_of_the_conductivity": 3.9, "part_of_the_mean_Hall_coefficient_1e-10_m3_C": 1.74}, {"percent_of_the_conductivity": 17.7, "part_of_the_mean_Hall_coefficient_1e-10_m3_C": 3.02}, {"percent_of_the_conductivity": 19.9, "part_of_the_mean_Hall_coefficient_1e-10_m3_C": 0.117}, {"percent_of_the_conductivity": 22.8, "part_of_the_mean_Hall_coefficient_1e-10_m3_C": 1.11}, {"percent_of_the_conductivity": 33.7, "part_of_the_mean_Hall_coefficient_1e-10_m3_C": 2.78}, {"percent_of_the_conductivity": 1.9, "part_of_the_mean_Hall_coefficient_1e-10_m3_C": -1.33}, {"percent_of_the_conductivity": 0.0, "part_of_the_mean_Hall_coefficient_1e-10_m3_C": -0.007}]}, "magnetoresistance": {"about": "The rise of the resistivity in a field, in % and to no finer than 0.001, for equal paths. It depends only on the field times the path. A mean is over fields and currents along x, y and z. These values have no lab check.", "transverse_mean": {"r²SCAN": {"100 T nm": 2.2, "1000 T nm": 75.0}, "PBEsol": {"100 T nm": 2.5, "1000 T nm": 81.0}, "LAK": {"100 T nm": 2.0, "1000 T nm": 73.0}, "HSE06": {"100 T nm": 1.6, "1000 T nm": 57.0}, "r²SCAN with spin–orbit coupling": {"100 T nm": 2.2, "1000 T nm": 76.0}}, "longitudinal_mean": {"r²SCAN": {"100 T nm": 1.0, "1000 T nm": 22.0}, "PBEsol": {"100 T nm": 1.2, "1000 T nm": 23.0}, "LAK": {"100 T nm": 0.94, "1000 T nm": 20.0}, "HSE06": {"100 T nm": 0.76, "1000 T nm": 17.0}, "r²SCAN with spin–orbit coupling": {"100 T nm": 1.1, "1000 T nm": 22.0}}, "in_r²SCAN_at_100_T_nm": {"field along x": {"current along x": 1.5, "current along y": 4.0, "current along z": 1.1}, "field along y": {"current along x": 4.0, "current along y": 1.5, "current along z": 1.2}, "field along z": {"current along x": 1.4, "current along y": 1.4, "current along z": 0.18}}}, "Fermi_surface": {"r²SCAN": {"rho_lambda_1e-16_ohm_m2": {"along a": 49.1, "along c": 14.4, "mean": 27.2}, "mean_speed_1e5_m_s": 2.21, "ballistic_conductance_1e15_S_m2": {"(0001)": 0.401, "(10-10)": 0.181, "(11-20)": 0.182, "(10-11)": 0.378}}, "PBEsol": {"rho_lambda_1e-16_ohm_m2": {"along a": 50.8, "along c": 14.6, "mean": 27.8}, "mean_speed_1e5_m_s": 2.03, "ballistic_conductance_1e15_S_m2": {"(0001)": 0.396, "(10-10)": 0.177, "(11-20)": 0.178, "(10-11)": 0.373}}, "LAK": {"rho_lambda_1e-16_ohm_m2": {"along a": 50.5, "along c": 14.3, "mean": 27.4}, "mean_speed_1e5_m_s": 2.28, "ballistic_conductance_1e15_S_m2": {"(0001)": 0.402, "(10-10)": 0.177, "(11-20)": 0.179, "(10-11)": 0.379}}, "HSE06": {"rho_lambda_1e-16_ohm_m2": {"along a": 46.9, "along c": 14.0, "mean": 26.3}, "mean_speed_1e5_m_s": 3.79, "ballistic_conductance_1e15_S_m2": {"(0001)": 0.41, "(10-10)": 0.186, "(11-20)": 0.187, "(10-11)": 0.389}}, "r²SCAN with spin–orbit coupling": {"rho_lambda_1e-16_ohm_m2": {"along a": 50.2, "along c": 14.4, "mean": 27.4}, "mean_speed_1e5_m_s": 2.19, "ballistic_conductance_1e15_S_m2": {"(0001)": 0.4, "(10-10)": 0.178, "(11-20)": 0.178, "(10-11)": 0.377}}}, "at_0_K": {"Hall_coefficient_1e-10_m3_C": {"r²SCAN": {"equal_mean_free_paths": {"field along a": 8.56, "field along c": 14.8, "mean": 10.6}, "equal_relaxation_times": {"field along a": 3.43, "field along c": 0.855, "mean": 2.57}}}, "largest_change_of_a_component_with_finer_meshes_and_sheets_in_r²SCAN": {"equal_mean_free_paths": {"1e-10_m3_C": 0.11, "percent_of_the_largest_component": 0.8}, "equal_relaxation_times": {"1e-10_m3_C": 0.036, "percent_of_the_largest_component": 1.1}}}, "copper_calculated_likewise": {"Hall_coefficient_at_295_K_1e-10_m3_C": {"with_the_phonons'_scattering": {"r²SCAN": -0.399, "PBEsol": -0.389, "RPBE": -0.477}, "equal_mean_free_paths": {"r²SCAN": -0.357, "PBEsol": -0.358, "LAK": -0.35, "HSE06": -0.375}, "equal_relaxation_times": {"r²SCAN": -0.452, "PBEsol": -0.453, "LAK": -0.444, "HSE06": -0.472}}, "transverse_magnetoresistance_at_100_T_nm_percent": {"r²SCAN": 0.027, "PBEsol": 0.027, "LAK": 0.027, "HSE06": 0.028}}, "structure_in_r²SCAN": {"conventional_cell": {"lengths_A": [9.2917, 9.2917, 3.8072], "angles_deg": [90.0, 90.0, 120.0]}, "primitive_vectors_A": [[9.2917, 0.0, 0.0], [-4.6459, 8.0469, 0.0], [0.0, 0.0, 3.8072]], "fractional_sites": [["Y", 0.0, 0.0, 0.0], ["Y", 0.3333, 0.6667, 0.5], ["Ni", 0.1032, 0.3911, 0.0], ["Ni", 0.6089, 0.7121, 0.0], ["Ni", 0.2879, 0.8968, 0.0], ["Ni", 0.3877, 0.2054, 0.0], ["Ni", 0.7946, 0.1823, 0.0], ["Ni", 0.8177, 0.6123, 0.0], ["Ni", 0.0435, 0.7593, 0.5], ["Ni", 0.2407, 0.2842, 0.5], ["Ni", 0.7158, 0.9565, 0.5], ["Ni", 0.5526, 0.1239, 0.5], ["Ni", 0.8761, 0.4288, 0.5], ["Ni", 0.5712, 0.4474, 0.5], ["As", 0.6667, 0.3333, 0.0], ["As", 0.0712, 0.6227, 0.0], ["As", 0.3773, 0.4485, 0.0], ["As", 0.5515, 0.9288, 0.0], ["As", 0.2611, 0.0357, 0.5], ["As", 0.9643, 0.2254, 0.5], ["As", 0.7746, 0.7389, 0.5]]}, "notes_on_the_results": {"doubts": ["In HSE06 the program warned of a possible lower state, with a gap or unpaired spins, though true metals can get that warning too. None was searched for.", "In r²SCAN its ρλ differs 3.4-fold between directions, so a polycrystal's Hall coefficient can lie far from this mean."]}, "run_times": ["r²SCAN relaxation of the crystal, with a search for lower electronic states, in our DFT code (21 atoms): 547 s on 32 vCPUs (Intel Xeon).", "r²SCAN Fermi sheets at 295 K, with their orbits in a magnetic field, in our DFT code (21 atoms): 357 s on 16 vCPUs (Intel Xeon).", "r²SCAN Fermi sheets at 0 K, with their orbits in a magnetic field, in our DFT code, 2 runs (21 atoms): 141 to 191 s each on 16 vCPUs (AMD EPYC, Intel Xeon).", "PBEsol Fermi sheets at 295 K, with their orbits in a magnetic field, in our DFT code (21 atoms): 143 s on 16 vCPUs (AMD EPYC).", "LAK Fermi sheets at 295 K, with their orbits in a magnetic field, in our DFT code (21 atoms): 197 s on 16 vCPUs (AMD EPYC).", "HSE06 Fermi sheets at 295 K, with their orbits in a magnetic field, in our DFT code (21 atoms): 790 s on 16 vCPUs (Intel Xeon).", "r²SCAN with spin–orbit coupling Fermi sheets at 295 K, with their orbits in a magnetic field, in our DFT code, in which at least one calculation stopped for want of memory: 457 s on 16 vCPUs (AMD EPYC).", "r²SCAN with spin–orbit coupling Fermi sheets at 295 K, with their orbits in a magnetic field, in our DFT code (21 atoms): 238 s on 16 vCPUs (AMD EPYC).", "r²SCAN with spin–orbit coupling Fermi sheets at 295 K, for the sum over their triangles, in our DFT code (21 atoms): 319 s on 16 vCPUs (AMD EPYC)."]}